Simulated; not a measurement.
{"material": "amorphous Ge₅₇Ba₄₃ oxide", "family": "optical oxide films and glasses", "design": {"base": "Ge", "second": "Ba", "second_percent": 43, "third": null, "third_percent": 0, "fourth": null, "fourth_percent": 0}, "nominal_atomic_percent": {"Ba": 16.73, "Ge": 22.18, "O": 61.09}, "method": "One cell of this glass, which learned potentials quenched from the melt and DFT then relaxed. One cell's values scatter about the glass's. Springs kept the hot anions from pairing. So fast a quench leaves more disorder than a real glass has, and the composition may really crystallise or unmix. VASP then calculated the cells in r²SCAN+rVV10 at one k-point, without spin. A cell counts as relaxed if no force is over 0.15 eV/Å. A learned potential proposes how the ions follow a strain or a field, and directions in which it slides are pinned. That can leave one cell's modulus a fifth too high. The moduli are Voigt's averages, an upper bound. Neighbours are counted within 1.32 times the cation's usual distance to its three nearest anions, and their means are over the cations. The mean bond length averages each kind of bond's median. The formation energy is from the elements' crystals and molecules, whose runs had their own cutoff and k-meshes, with no correction. The electrons' responses are plain r²SCAN's. The spectrum is of independent electrons on a finer mesh, with the empty bands raised by HSE06's shift. Tauc's line is fitted where α is 30,000 to 200,000 per cm, and no gap is given where it ends well below the cells' lowest transitions. The index is at 633 nm, from ε∞ in a finite field, with that spectrum's dispersion.", "check_against_measurements": {"summary": "Against measurements on dense films and bulk glasses of oxides and oxynitrides, this method's mean error, and its root-mean-square error in a change, were: density 1% low and 5% (45 cases); Young's modulus 18% low and 21% (29 cases); index 1% high and 3% (34 cases); dielectric constant κ 3% low and 37% (76 cases); Tauc gap 13% low and 23% (31 cases, and 1 with no value). Over amorphous materials of all sorts, they were 1% high and 2% for 50 bond lengths, and 1% high and 13% for 53 coordination numbers. No formation energy or thermal conductivity was compared.", "properties": {"density": {"bar": "met", "least_change_taken_as_resolved": "12%"}, "Young's modulus": {"bar": "missed, with an error in a change of 21% (23% among films), against a bar of 11% and 64% for predicting no change", "least_change_taken_as_resolved": "26%"}, "refractive index": {"bar": "missed, with an error in a change of 4.1% among films, against a bar of 3.5% and 19% for predicting no change", "least_change_taken_as_resolved": "7%"}, "dielectric constant κ": {"bar": "missed, with an error in a change of 37% (45% among films), against a bar of 15% and 90% for predicting no change", "least_change_taken_as_resolved": "57%"}, "Tauc gap": {"bar": "missed, with an error in a change of 23%, against a bar of 9% and 39% for predicting no change", "least_change_taken_as_resolved": "26%"}, "mean bond length": {"bar": "missed, with an error in a change of 2.7% among films, against a bar of 2% and 22% for predicting no change", "least_change_taken_as_resolved": "4%"}, "mean coordination number": {"bar": "missed, with an error in a change of 13% (15% among films), against a bar of 10% and 69% for predicting no change", "least_change_taken_as_resolved": "17%"}}}, "atoms_in_the_cell": {"Ba": 17, "Ge": 22, "O": 61}, "density_g_per_cm3": 4.847, "youngs_modulus_gpa": 49.915, "mean_coordination": 5.667, "mean_bond_length_angstrom": 2.37, "formation_energy_ev_per_atom": -2.366, "static_dielectric_constant": 11.852, "refractive_index": 1.765, "tauc_gap_ev": 4.506, "bulk_modulus_gpa": 46.378, "shear_modulus_gpa": 18.898, "electronic_dielectric_constant": 3.042, "hse06_gap_between_levels_at_gamma_ev": 4.441, "failures": [], "structure_from_the_learned_potential": {"cubic_cell_side_angstrom": 11.911, "positions_angstrom": {"Ba": [[8.987, 4.63, 0.474], [11.446, 8.263, 11.472], [8.186, 10.747, 10.356], [1.991, 10.496, 9.093], [2.212, 8.292, 3.604], [5.048, 11.747, 7.03], [3.551, 3.869, 5.906], [3.173, 0.582, 3.607], [4.257, 6.981, 10.821], [10.833, 2.925, 4.169], [6.633, 2.941, 9.302], [5.878, 10.526, 1.8], [0.07, 5.544, 7.563], [10.72, 1.992, 9.448], [6.183, 5.793, 2.829], [9.819, 7.94, 3.828], [2.391, 2.859, 9.64]], "Ge": [[3.357, 7.161, 7.474], [0.666, 8.532, 6.813], [4.572, 0.702, 11.069], [7.396, 1.813, 3.319], [8.232, 6.421, 9.324], [6.331, 7.316, 6.877], [8.761, 11.084, 4.452], [7.272, 2.919, 6.151], [9.857, 11.475, 1.419], [5.944, 9.33, 4.725], [1.255, 1.513, 6.699], [4.733, 3.616, 0.097], [0.571, 1.409, 0.983], [2.398, 3.931, 2.056], [0.98, 5.196, 11.297], [8.71, 5.579, 6.54], [11.84, 5.93, 2.156], [2.457, 10.638, 0.664], [11.896, 10.992, 5.232], [8.426, 0.322, 7.401], [7.556, 7.604, 0.207], [7.541, 1.668, 0.401]], "O": [[0.704, 10.305, 6.714], [10.19, 10.52, 5.38], [0.268, 4.429, 9.908], [8.773, 0.914, 3.978], [6.471, 6.232, 0.24], [9.347, 6.487, 7.943], [2.684, 5.608, 7.825], [0.563, 1.591, 11.204], [10.5, 5.174, 2.918], [10.247, 10.528, 0.044], [0.066, 0.841, 5.512], [3.307, 9.865, 1.936], [6.178, 9.01, 6.481], [4.257, 0.963, 9.401], [8.564, 7.256, 1.575], [6.715, 7.033, 8.581], [1.44, 9.847, 11.467], [3.863, 11.08, 11.509], [11.893, 7.659, 2.231], [4.539, 4.286, 10.424], [0.971, 3.243, 6.602], [3.889, 2.014, 0.142], [8.686, 7.551, 10.609], [6.262, 0.528, 11.536], [7.761, 11.45, 5.972], [0.535, 8.186, 8.493], [10.001, 4.852, 5.758], [3.853, 8.315, 8.65], [8.649, 2.031, 11.026], [5.469, 7.986, 3.731], [8.296, 4.827, 9.902], [8.12, 2.599, 1.915], [5.711, 2.385, 6.603], [2.032, 4.029, 0.221], [7.403, 4.472, 7.017], [2.892, 1.207, 6.149], [4.813, 6.543, 6.502], [9.768, 11.754, 8.341], [6.441, 3.169, 0.157], [6.704, 9.066, 11.817], [7.638, 6.783, 5.744], [3.171, 3.308, 3.503], [0.983, 2.669, 2.168], [2.364, 8.041, 6.282], [8.658, 2.063, 6.854], [4.811, 10.618, 4.623], [9.674, 10.545, 2.89], [7.54, 9.797, 4.006], [1.577, 5.436, 2.63], [10.907, 0.97, 1.712], [0.994, 10.539, 3.942], [7.07, 0.359, 8.502], [1.038, 0.966, 8.328], [8.164, 0.089, 1.114], [1.746, 6.716, 11.144], [11.478, 5.505, 0.44], [11.657, 7.689, 5.642], [4.2, 4.565, 1.468], [5.935, 1.03, 2.986], [7.38, 3.26, 4.414], [1.793, 0.186, 1.398]]}}, "structure_relaxed_by_dft": {"cubic_cell_side_angstrom": 11.892, "positions_angstrom": {"Ba": [[8.993, 4.617, 0.459], [11.422, 8.244, 11.392], [8.176, 10.71, 10.348], [1.956, 10.536, 9.099], [2.217, 8.272, 3.598], [5.041, 11.715, 7.035], [3.575, 3.858, 5.884], [3.174, 0.572, 3.621], [4.268, 6.971, 10.779], [10.796, 2.892, 4.111], [6.627, 2.917, 9.299], [5.866, 10.519, 1.787], [0.089, 5.518, 7.506], [10.68, 2.049, 9.406], [6.237, 5.744, 2.849], [9.779, 7.948, 3.811], [2.416, 2.923, 9.572]], "Ge": [[3.339, 7.105, 7.488], [0.61, 8.515, 6.834], [4.559, 0.721, 11.051], [7.383, 1.827, 3.317], [8.225, 6.381, 9.306], [6.316, 7.279, 6.858], [8.744, 11.071, 4.461], [7.269, 2.916, 6.157], [9.85, 11.454, 1.425], [5.93, 9.302, 4.709], [1.261, 1.526, 6.674], [4.74, 3.641, 0.111], [0.57, 1.429, 0.96], [2.397, 3.935, 2.049], [0.983, 5.2, 11.268], [8.708, 5.563, 6.52], [11.82, 5.94, 2.164], [2.442, 10.623, 0.67], [11.883, 10.969, 5.203], [8.423, 0.309, 7.408], [7.526, 7.566, 0.213], [7.535, 1.662, 0.408]], "O": [[0.759, 10.286, 6.674], [10.174, 10.526, 5.408], [0.252, 4.44, 9.876], [8.753, 0.927, 3.996], [6.464, 6.172, 0.232], [9.338, 6.49, 7.919], [2.725, 5.538, 7.923], [0.554, 1.614, 11.156], [10.482, 5.175, 2.932], [10.235, 10.5, 0.048], [0.104, 0.846, 5.46], [3.307, 9.848, 1.936], [6.178, 8.98, 6.471], [4.245, 0.997, 9.38], [8.528, 7.237, 1.594], [6.697, 6.999, 8.573], [1.417, 9.842, 11.452], [3.841, 11.078, 11.482], [11.873, 7.673, 2.231], [4.557, 4.298, 10.406], [0.995, 3.26, 6.559], [3.886, 2.035, 0.154], [8.675, 7.502, 10.608], [6.253, 0.531, 11.511], [7.739, 11.425, 5.977], [0.481, 8.219, 8.531], [9.991, 4.788, 5.76], [3.837, 8.324, 8.604], [8.651, 2.015, 11.011], [5.462, 7.951, 3.716], [8.324, 4.774, 9.864], [8.145, 2.599, 1.922], [5.706, 2.361, 6.597], [2.054, 4.04, 0.203], [7.386, 4.472, 7.026], [2.911, 1.217, 6.159], [4.79, 6.503, 6.482], [9.779, 11.732, 8.344], [6.445, 3.168, 0.184], [6.662, 9.027, 11.789], [7.621, 6.751, 5.709], [3.155, 3.273, 3.492], [0.946, 2.712, 2.135], [2.262, 7.866, 6.284], [8.653, 2.06, 6.873], [4.792, 10.593, 4.619], [9.689, 10.547, 2.913], [7.522, 9.791, 3.985], [1.589, 5.449, 2.633], [10.888, 0.985, 1.703], [0.982, 10.509, 3.895], [7.063, 0.348, 8.515], [1.014, 1.002, 8.309], [8.149, 0.079, 1.125], [1.76, 6.719, 11.104], [11.47, 5.511, 0.441], [11.54, 7.689, 5.678], [4.196, 4.585, 1.49], [5.907, 1.065, 2.966], [7.361, 3.278, 4.418], [1.792, 0.209, 1.395]]}}, "run_times": ["melt and quench on the learned potential PET-MAD-S 1.6 (with VASP's single points, to correct its pressure), 6 runs (98 to 100 atoms): 4,202 to 5,650 s each on 4 vCPUs (Intel Xeon).", "r²SCAN+rVV10 relaxation in VASP, 6 runs (98 to 100 atoms): 1,059 to 5,626 s each on 16 vCPUs (AMD EPYC, Intel Xeon).", "r²SCAN response to a field in VASP, 4 runs (98 to 100 atoms): 2,624 to 6,535 s each on 16 vCPUs (AMD EPYC).", "r²SCAN+rVV10 force constants in VASP, 4 runs (98 to 100 atoms): 1,266 to 2,988 s each on 16 vCPUs (AMD EPYC).", "r²SCAN+rVV10 elastic constants in VASP, 6 runs (98 to 100 atoms): 2,874 to 3,880 s each on 16 vCPUs (AMD EPYC).", "HSE06 levels in VASP, 4 runs (98 to 100 atoms): 425 to 601 s each on 16 vCPUs (AMD EPYC).", "r²SCAN optical spectrum in VASP, 4 runs (98 to 100 atoms): 1,434 to 1,876 s each on 16 vCPUs (AMD EPYC)."]}